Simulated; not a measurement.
{"formula": "Na2Zn(SeO4)2·2H2O", "space_group": "P-1", "property": "large polarons", "method": {"name": "r²SCAN, by Fröhlich's model and Feynman's solution of it, from the band masses, the Born charges and the vibrations at Γ", "program": "dft", "known_error": "In our tests on six simple semiconductors and halides, the electrons' coupling lay within 20% of the value that follows from measurements in five (listed by Devreese, arXiv:cond-mat/0004497) and was half of it in CuCl (whose measured phonon we took from memory), and holes, edges of d or f bands and compounds of Pb, Bi or Po weren't tested."}, "notes": ["Spin–orbit coupling is left out. Where an edge is made of the levels of Se, other than s levels, it can change that carrier's mass severalfold, and the other values change with the mass.", "Masses are in electron masses, at the polar phonons' energy from each band edge, and α is the Fröhlich coupling. The model leaves out short-range forces, which can trap a carrier whatever its α.", "Here k is in the reciprocal vectors of the cell that is given.", "The remaining notes are on the crystal's structure and ground state.", "The gap in r²SCAN is typically 20 to 30% too narrow, by our tests."], "caution": "Some of these results are doubtful; see the notes after them.", "values": {"electron_frohlich_coupling": 3.04, "electron_polaron_binding_meV": 159, "electron_polaron_mass_m_e": 0.95, "hole_frohlich_coupling": 7.47, "hole_polaron_binding_meV": null, "hole_polaron_mass_m_e": null, "mean_longitudinal_polar_phonon_meV": 50}, "structure": {"cell": {"a": 5.543, "b": 5.935, "c": 7.137, "alpha": 108.23, "beta": 98.67, "gamma": 107.84}, "sites": [["Na", "2i", 0.3435, 0.7195, 0.25], ["Zn", "1a", 0, 0, 0], ["H", "2i", 0.0805, 0.1536, 0.7026], ["H", "2i", 0.1407, 0.124, 0.3893], ["Se", "2i", 0.3291, 0.6639, 0.7597], ["O", "2i", 0.0713, 0.9599, 0.271], ["O", "2i", 0.0819, 0.6595, 0.8664], ["O", "2i", 0.2847, 0.3635, 0.6277], ["O", "2i", 0.3486, 0.8297, 0.6155], ["O", "2i", 0.3994, 0.229, 0.0509]], "relaxed_in": "r²SCAN", "starting_structure": "a measured one from the Crystallography Open Database"}, "ground_state": {"method": "r²SCAN", "program": "dft", "energy_above_hull_meV_per_atom": 0, "magnetic_order": "none"}, "notes_on_the_results": {"notes": ["ε∞ is 2.71 and ε₀ is 7.83, and 1/ε∞ − 1/ε₀, as a mean over directions, is 0.241. The longitudinal polar modes that screen most lie between 21 and 116 meV. One mean stands for them only roughly.", "Electrons, at Γ: the conductivity mass is 0.50, and α uses ⟨√m⟩² = 0.50. Summed over the polar modes, α is 3.04, and with a mean phonon of 50 meV the length √(ħ/2mω) is 12.3 Å. The polaron is bound by 159 meV, and its mass is 0.95.", "Holes, at the zone-boundary point k = (0, 0.5, −0.5): the conductivity mass is 2.7, and α uses ⟨√m⟩² = 3.1. Summed over the polar modes, α is 7.47, and with a mean phonon of 50 meV the length √(ħ/2mω) is 5.0 Å. The polaron is bound by 445 meV, and its mass is 140. With the band's anisotropy, the coupling is taken to add to the polaron's mass as α = 8.72 would in a round band. By direction and band, the masses run from about 1.4 to 6.9 or more, so one mass stands for them only roughly. The polaron's binding and mass count as no value, since so strongly coupled a carrier may well trap itself and hop, which a large polaron's model doesn't describe. Another valley at the zone-boundary point k = (0.5, −0.5, 0), 0.08 eV further from the gap, is left out."]}, "run_times": {"this_property": ["r²SCAN DFPT Γ-point phonons, permittivity and Born charges with their ground state (19 atoms, 48 k-points, further k-points of its own for the field's response): 42 s on 16 vCPUs (AMD EPYC).", "r²SCAN single point with band energies, 5 runs (19 atoms, 48 k-points): from 7 s (bands at 45 k-points) to 10 s (bands at 52 k-points) on 16 vCPUs (AMD EPYC), summing to 45 s.", "Together these used 23 vCPU-minutes."]}}